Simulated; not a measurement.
{"formula": "CeZn2Al2", "space_group": "I4/mmm", "property": "relaxed structure and formation energy", "method": {"name": "r²SCAN", "program": "dft", "known_error": "On alloys and other crystals with few anions or none in our tests, it missed measured formation enthalpies by 0.05 eV per atom and volumes by 1.5% on average."}, "notes": ["A learned potential took the relaxation's first steps, and DFT finished it. No distortion of lower symmetry was looked for, except any that an order of spins or orbitals brings, so the crystal may be unstable against one.", "The hull is built from a list of measured and predicted phases of these elements, in the same method. Most of those were relaxed by a learned potential and then loosely by DFT, which in a few left the potential's cell as it was.", "The states at the Fermi level are averaged over about 0.1 eV.", "The formation energy is relative to fcc Ce, hcp Zn and fcc Al.", "Our list of phases has no other structure of this formula, so none was compared.", "r²SCAN leaves the 4f electron of trivalent Ce at the Fermi level, which can make an insulator a metal. A partly filled 4f shell has several states in r²SCAN, and a calculation can end in one that is up to 0.1 eV per atom above the lowest.", "r²SCAN can give a metal moments that are too large, or that the real one lacks, and can choose the wrong order.", "The moment on Ce is the spin alone, without the orbital moment, which opposes the spin and is usually larger."], "caution": "Some of these results are doubtful; see the notes after them.", "values": {"formation_energy_eV_per_atom": -0.469, "energy_above_hull_meV_per_atom": 0, "cohesive_energy_eV_per_atom": 3.29, "band_gap_eV": 0.0, "states_at_fermi_level_per_eV_per_atom": 0.34, "unenhanced_sommerfeld_coefficient_mJ_per_K2_per_mol_of_atoms": 0.81, "density_g_per_cm3": 5.62, "volume_Å3_per_atom": 19.21, "magnetic_order": "antiferromagnetic", "kind_of_order_is_decided_in_this_method": false, "net_moment_μB_per_formula_unit": 0.0, "dimensions_of_bonding": 3, "is_polar": false, "nearest_neighbours_Å": {"Zn–Zn": 2.45, "Zn–Al": 2.58, "Ce–Zn": 3.21}, "neighbours": {"Ce": "8 Zn at 3.21 Å and 8 Al at 3.45 Å", "Zn": "1 Zn at 2.45 Å, 4 Al at 2.58 Å and 4 Ce at 3.21 Å", "Al": "4 Zn at 2.58 Å, 4 Al at 2.96 Å and 4 Ce at 3.45 Å [distorted cuboctahedron]"}, "lowest_mixture_of_other_formulas": [{"formula": "CeZnAl3", "space_group": "I4mm", "share_of_atoms": 0.429, "formation_energy_eV_per_atom": -0.439, "structure_is_from": "OQMD"}, {"formula": "Ce3Zn22", "space_group": "I4_1/amd", "share_of_atoms": 0.357, "formation_energy_eV_per_atom": -0.291, "structure_is_from": "the Materials Project"}, {"formula": "CeAl2", "space_group": "Fd-3m", "share_of_atoms": 0.214, "formation_energy_eV_per_atom": -0.521, "structure_is_from": "the Materials Project"}], "energy_above_that_mixture_meV_per_atom": -65}, "structure": {"cell": {"a": 4.19, "c": 10.942}, "sites": [["Ce", "2a", 0, 0, 0], ["Zn", "4e", 0, 0, 0.3882], ["Al", "4d", 0, 0.5, 0.25]], "relaxed_in": "r²SCAN", "before_relaxation": {"source": "a calculated one from the Materials Project", "space_group": "I4/mmm", "cell": {"a": 4.201, "c": 10.901}, "sites": [["Ce", "2a", 0, 0, 0], ["Zn", "4e", 0, 0, 0.3877], ["Al", "4d", 0, 0.5, 0.25]]}}, "notes_on_the_results": {"notes": ["The relaxed crystal is itself among the listed phases, one from the Materials Project, and the Materials Project or the COD lists a sample in its space group.", "The magnetic order is undecided, since the lowest states are too close to rank with confidence."]}, "run_times": {"relaxation_and_ground_state": ["r²SCAN single point, 10 runs: from 8 s (5 atoms, 400 k-points, light settings) to 87 s (10 atoms, 200 k-points, spin-polarised, light settings) on 4 vCPUs (AMD EPYC), summing to 5.9 min.", "r²SCAN single point, 5 runs (spin-polarised): from 21 s (10 atoms, 288 k-points, light settings) to 2.1 min (20 atoms, 144 k-points, light settings) on 16 vCPUs, summing to 6.3 min.", "r²SCAN relaxation (5 atoms, 400 k-points, spin-polarised, 5 steps): 58 s on 4 vCPUs (AMD EPYC).", "r²SCAN relaxation, 4 runs (spin-polarised, 4 steps): from 28 s (5 atoms, 864 k-points) to 2.8 min (10 atoms, 576 k-points) on 16 vCPUs (AMD EPYC), summing to 6.8 min.", "r²SCAN single point with band energies (20 atoms, 288 k-points, bands at 134 k-points, spin-polarised): 85 s on 16 vCPUs (AMD EPYC).", "Together these used 4.3 vCPU-hours."]}}